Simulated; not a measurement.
{"formula": "Na3GeS3", "space_group": "P2_1/c", "property": "electric field gradients and quadrupole couplings", "method": {"name": "r²SCAN", "program": "dft", "known_error": "In our tests on 74 crystals, 83 quadrupole couplings of various elements lay typically 10% from the measured ones, and within 25% four times in five, though small ones can be far off."}, "notes": ["The gradients are for atoms at rest. Vzz is the tensor's principal value of largest size. A coupling is the size of eQVzz/h, for the isotope's tabulated quadrupole moment Q (Stone, IAEA, INDC(NDS)-0833, 2021). A site's number counts its element's sites in the structure's order.", "The remaining notes are on the crystal's structure and ground state.", "The gap in r²SCAN is typically 20 to 30% too narrow, by our tests."], "caution": "The crystal's structure or ground state is in some doubt; see the notes after the results.", "values": {"sites": {"Na1": {"Vzz_1e21_V_per_m2": 0.93, "asymmetry": 0.44, "Vzz_axis": "at 81° to its shortest bond (to S)", "isotope": "23Na", "quadrupole_coupling_size_MHz": 2.34, "highest_NQR_line_MHz": 1.21}, "Na2": {"Vzz_1e21_V_per_m2": 0.45, "asymmetry": 0.78, "Vzz_axis": "at 47° to its shortest bond (to S)", "isotope": "23Na", "quadrupole_coupling_size_MHz": 1.12, "highest_NQR_line_MHz": 0.616}, "Na3": {"Vzz_1e21_V_per_m2": -1.33, "asymmetry": 0.27, "Vzz_axis": "towards a neighbouring S", "isotope": "23Na", "quadrupole_coupling_size_MHz": 3.33, "highest_NQR_line_MHz": 1.69}, "Ge": {"Vzz_1e21_V_per_m2": -5.05, "asymmetry": 0.28, "isotope": "73Ge", "quadrupole_coupling_size_MHz": 23.9, "highest_NQR_line_MHz": 3.96}, "S1": {"Vzz_1e21_V_per_m2": 13.9, "asymmetry": 0.15, "isotope": "33S", "quadrupole_coupling_size_MHz": 23.3, "highest_NQR_line_MHz": 11.7}, "S2": {"Vzz_1e21_V_per_m2": 13.6, "asymmetry": 0.07, "isotope": "33S", "quadrupole_coupling_size_MHz": 22.7, "highest_NQR_line_MHz": 11.4}, "S3": {"Vzz_1e21_V_per_m2": 13.3, "asymmetry": 0.12, "isotope": "33S", "quadrupole_coupling_size_MHz": 22.3, "highest_NQR_line_MHz": 11.2}}}, "structure": {"cell": {"a": 8.117, "b": 11.35, "c": 7.843, "beta": 119}, "sites": [["Na", "4e", 0.0012, 0.1706, 0.0213], ["Na", "4e", 0.2269, 0.0621, 0.5053], ["Na", "4e", 0.4672, 0.7253, 0.2125], ["Ge", "4e", 0.3369, 0.0094, 0.9617], ["S", "4e", 0.165, 0.6168, 0.2263], ["S", "4e", 0.2544, 0.1952, 0.8683], ["S", "4e", 0.3248, 0.5324, 0.7306]], "relaxed_in": "r²SCAN", "starting_structure": "a guess, made by putting other elements into another crystal's structure, and relaxing or resizing it with learned potentials"}, "ground_state": {"method": "r²SCAN", "program": "dft", "energy_above_hull_meV_per_atom": 0, "magnetic_order": "none"}, "notes_on_the_results": {"notes": ["The remaining notes are on the crystal's structure and ground state.", "Learned potentials relaxed some other structures of this formula and put them higher, and DFT didn't calculate them, so one may still be lower."]}, "run_times": {"this_property": ["r²SCAN single point with electric field gradients (28 atoms, 60 k-points): 26 s on 16 vCPUs (Intel Xeon)."]}}